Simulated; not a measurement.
{"pair": "Mg–Cd", "atomic_numbers": [12, 48], "series": ["Short-range repulsion between Mg and another atom", "Short-range repulsion between Cd and another atom"], "about": "The energy of two neutral atoms as they're pushed together, over that of the separate atoms in the same method. It sets how an ion scatters and slows in plasma etching, sputtering and implantation. Each value is that of the lowest electronic state found with the nuclei at rest. A real collision can be too fast to stay in that state, and can eject electrons, and in a solid the neighbours change the last few eV.", "method": "All-electron calculations in PySCF, spin-unrestricted, with scalar relativity (spin-free X2C), Gaussian nuclei, density fitting and no spin–orbit coupling. The basis is Dyall's uncontracted all-electron triple-zeta one, to which we added even-tempered diffuse functions, and d and f functions in its gaps. It has no counterpoise correction. Of the functionals, r²SCAN is the main one, and only ωB97M-V has a term for dispersion.", "search": "At each distance r²SCAN searched the spins and the numbers of filled σ, π, δ and φ orbitals, in the like double-zeta basis, with real orbitals and the symmetry C2v. It moved one electron at a time, tried the neighbouring distances' configurations and orbitals, and tried opposite spins on the two atoms. The other methods ranked up to twelve of its configurations within 2 eV of its lowest, in that basis. Its own lowest few and each of theirs were then run in the triple-zeta basis, where each method gives its lowest. They all start from r²SCAN's orbitals, so they can miss a state that it puts higher or lacks, as where Hartree–Fock would part the two spins further, or slide into another of the same symmetry. No solution's stability was tested, so one may be a saddle point, and too high. For each free atom, up to eight within 2 eV were run in every method. A d-block atom was also run from every high-spin filling of its s and d orbitals, and of their hybrids. Under about 100 eV, Hartree–Fock then made a like search of its own for the pair, and gives the lower of its two results. MP2 and CCSD(T) weren't run on that search's states.", "correlated_methods": "CCSD(T) is unrestricted MP2 in the triple-zeta basis, plus the difference between CCSD(T) and MP2 in the double-zeta one, without its highest empty orbitals. For the pair it's the lowest over the configurations that are lowest in r²SCAN, ωB97M-V or MP2. A run with an amplitude over 0.6 has broken down, and isn't counted, for the pair or for an atom. CCSD(T) also needs the same Hartree–Fock determinant in both bases. So under 100 eV it isn't given where a jump in the difference between their MP2 correlation energies suggests otherwise, as at about 0.2% of points. MP2 and CCSD(T) correlate the outer 30 of the 60 electrons, and are given only at distances where a gap still lies between those and the rest. In MP2 tests of four heavy pairs that freeze shallow shells, that raised the repulsion by up to 4% at 20 to 110 eV, and by up to 16% at a few eV.", "formulas": "ZBL, Kr–C and Molière aren't calculations of this pair. They're the general screened Coulomb formulas that simulators of sputtering and implantation use, with the last two on Firsov's screening length, as in SDTrimSP's manual (Mutzke et al., report IPP 2019-02).", "numerical_checks": "A sample of 89 pairs was searched again, about twice as widely. Atoms with open d shells are the hardest to search, and there is one such atom in 39 of those pairs, and two in 14. Of the sample's 1845 distances, the second search was over 0.05 eV lower at 5 (at worst by 0.08 eV, for Mg–La at 2.2 Å, or 4% of its energy of 2.11 eV), and the first at 4 (at worst by 0.12 eV, for Br–Zr at 2 Å, or 7.1% of its energy of -1.67 eV). At 24 test geometries of 12 pairs, a much finer grid, exact integrals on the same density, and dropping fewer nearly dependent functions each moved r²SCAN's repulsion by at most 0.004 eV, and at most 0.7%.", "lab_check": "This sort of pair hasn't been checked against measurements, which we have only for pairs of noble gases. Pairs of noble gases missed our check against 26 curves of 14 pairs, which were fitted to the scattering of fast beams between 1954 and 1974, and mostly come from one review (Leonas, Sov. Phys. Usp. 15, 266 (1973)). At the middles of those curves, from 0.4 to 78 eV, r²SCAN's closest approach is off by a mean 5.4% (the mark was 5%, the signed mean is +3.7% and the worst 13%), CCSD(T)'s by 5.4% and the ZBL formula's by 9.7%. In its changes between pairs, of a mean 0.61 Å, r²SCAN is off by 21% (the mark was a third), with the right sign in 219 of the 222 over 0.1 Å.", "free_atoms_in_r²SCAN": {"Mg": {"spin": 0, "highest_filled_level_eV": -4.82}, "Cd": {"spin": 0, "highest_filled_level_eV": -5.84}}, "energies_eV": [{"distance_Å": 0.2, "r²SCAN": 10391.2, "LDA": 10374.1, "PBE0": 10387.9, "ωB97M-V": 10392.1, "Hartree–Fock": 10400.2, "MP2": 10396.7, "CCSD(T)": 10397.2, "ZBL": 10366.3, "Kr–C": 10166.3, "Molière": 9876.6}, {"distance_Å": 0.25, "r²SCAN": 6383.3, "LDA": 6369.2, "PBE0": 6380.8, "ωB97M-V": 6384.1, "Hartree–Fock": 6389.9, "MP2": 6386.4, "CCSD(T)": 6386.8, "ZBL": 6401.6, "Kr–C": 6327.3, "Molière": 6282.4}, {"distance_Å": 0.3, "r²SCAN": 4208.0, "LDA": 4195.5, "PBE0": 4206.1, "ωB97M-V": 4208.9, "Hartree–Fock": 4214.8, "MP2": 4210.6, "CCSD(T)": 4211.2, "ZBL": 4183.6, "Kr–C": 4167.3, "Molière": 4267.9}, {"distance_Å": 0.35, "r²SCAN": 2937.1, "LDA": 2925.8, "PBE0": 2935.7, "ωB97M-V": 2938.1, "Hartree–Fock": 2944.9, "MP2": 2939.9, "CCSD(T)": 2940.5, "ZBL": 2851.4, "Kr–C": 2857.0, "Molière": 3035.1}, {"distance_Å": 0.4, "r²SCAN": 2100.0, "LDA": 2091.0, "PBE0": 2098.9, "ωB97M-V": 2101.2, "Hartree–Fock": 2106.2, "MP2": 2102.5, "CCSD(T)": 2102.9, "ZBL": 2008.3, "Kr–C": 2019.2, "Molière": 2229.8}, {"distance_Å": 0.45, "r²SCAN": 1512.8, "LDA": 1505.4, "PBE0": 1512.0, "ωB97M-V": 1513.8, "Hartree–Fock": 1517.2, "MP2": 1514.3, "CCSD(T)": 1514.5, "ZBL": 1452.4, "Kr–C": 1462.2, "Molière": 1677.5}, {"distance_Å": 0.5, "r²SCAN": 1108.7, "LDA": 1102.3, "PBE0": 1108.0, "ωB97M-V": 1109.3, "Hartree–Fock": 1112.8, "MP2": 1109.6, "CCSD(T)": 1109.8, "ZBL": 1073.5, "Kr–C": 1080.3, "Molière": 1284.3}, {"distance_Å": 0.6, "r²SCAN": 632.2, "LDA": 627.3, "PBE0": 631.7, "ωB97M-V": 632.8, "Hartree–Fock": 635.6, "MP2": 632.9, "CCSD(T)": 633.1, "ZBL": 617.3, "Kr–C": 619.2, "Molière": 781.4}, {"distance_Å": 0.7, "r²SCAN": 386.4, "LDA": 382.5, "PBE0": 386.0, "ωB97M-V": 386.9, "Hartree–Fock": 389.1, "MP2": 387.0, "CCSD(T)": 387.1, "ZBL": 374.0, "Kr–C": 373.5, "Molière": 491.8}, {"distance_Å": 0.8, "r²SCAN": 248.3, "LDA": 245.3, "PBE0": 248.2, "ωB97M-V": 249.1, "Hartree–Fock": 250.7, "MP2": 249.1, "CCSD(T)": 249.3, "ZBL": 235.5, "Kr–C": 234.2, "Molière": 316.8}, {"distance_Å": 0.9, "r²SCAN": 160.7, "LDA": 158.5, "PBE0": 160.9, "ωB97M-V": 161.9, "Hartree–Fock": 162.6, "MP2": 161.3, "CCSD(T)": 161.8, "ZBL": 152.7, "Kr–C": 151.2, "Molière": 207.4}, {"distance_Å": 1.0, "r²SCAN": 102.8, "LDA": 100.9, "PBE0": 103.0, "ωB97M-V": 103.8, "Hartree–Fock": 104.6, "MP2": 103.5, "CCSD(T)": 103.7, "ZBL": 101.5, "Kr–C": 99.94, "Molière": 137.6}, {"distance_Å": 1.1, "r²SCAN": 66.17, "LDA": 64.86, "PBE0": 66.45, "ωB97M-V": 67.0, "Hartree–Fock": 67.51, "MP2": 66.46, "CCSD(T)": 66.79, "ZBL": 68.83, "Kr–C": 67.22, "Molière": 92.19}, {"distance_Å": 1.2, "r²SCAN": 43.33, "LDA": 42.39, "PBE0": 43.66, "ωB97M-V": 44.11, "Hartree–Fock": 44.46, "MP2": 43.58, "CCSD(T)": 43.88, "ZBL": 47.52, "Kr–C": 45.84, "Molière": 62.3}, {"distance_Å": 1.3, "r²SCAN": 29.1, "LDA": 28.44, "PBE0": 29.48, "ωB97M-V": 29.87, "Hartree–Fock": 30.07, "MP2": 29.38, "CCSD(T)": 29.66, "ZBL": 33.34, "Kr–C": 31.6, "Molière": 42.39}, {"distance_Å": 1.4, "r²SCAN": 20.06, "LDA": 19.59, "PBE0": 20.47, "ωB97M-V": 20.82, "Hartree–Fock": 20.96, "MP2": 20.37, "CCSD(T)": 20.64, "ZBL": 23.73, "Kr–C": 21.98, "Molière": 29.02}, {"distance_Å": 1.5, "r²SCAN": 14.17, "LDA": 13.76, "PBE0": 14.58, "ωB97M-V": 14.89, "Hartree–Fock": 15.02, "MP2": 14.5, "CCSD(T)": 14.7, "ZBL": 17.13, "Kr–C": 15.39, "Molière": 19.96}, {"distance_Å": 1.6, "r²SCAN": 10.21, "LDA": 9.76, "PBE0": 10.62, "ωB97M-V": 10.79, "Hartree–Fock": 11.03, "MP2": 10.44, "CCSD(T)": 10.63, "ZBL": 12.51, "Kr–C": 10.85, "Molière": 13.8}, {"distance_Å": 1.8, "r²SCAN": 5.519, "LDA": 4.986, "PBE0": 5.738, "ωB97M-V": 5.866, "Hartree–Fock": 6.304, "MP2": 5.554, "CCSD(T)": 5.747, "ZBL": 6.907, "Kr–C": 5.458, "Molière": 6.664}, {"distance_Å": 2.0, "r²SCAN": 2.936, "LDA": 2.495, "PBE0": 3.118, "ωB97M-V": 3.251, "Hartree–Fock": 3.859, "MP2": 2.986, "CCSD(T)": 3.163, "ZBL": 3.963, "Kr–C": 2.786, "Molière": 3.259}, {"distance_Å": 2.2, "r²SCAN": 1.514, "LDA": 1.154, "PBE0": 1.661, "ωB97M-V": 1.796, "Hartree–Fock": 2.333, "MP2": 1.585, "CCSD(T)": 1.734, "ZBL": 2.347, "Kr–C": 1.438, "Molière": 1.61}, {"distance_Å": 2.4, "r²SCAN": 0.723, "LDA": 0.434, "PBE0": 0.842, "ωB97M-V": 0.972, "Hartree–Fock": 1.399, "MP2": 0.814, "CCSD(T)": 0.937, "ZBL": 1.427, "Kr–C": 0.749, "Molière": 0.802}, {"distance_Å": 2.6, "r²SCAN": 0.291, "LDA": 0.059, "PBE0": 0.385, "ωB97M-V": 0.505, "Hartree–Fock": 0.861, "MP2": 0.394, "CCSD(T)": 0.495, "ZBL": 0.885, "Kr–C": 0.393, "Molière": 0.402}, {"distance_Å": 2.8, "r²SCAN": 0.065, "LDA": -0.124, "PBE0": 0.137, "ωB97M-V": 0.243, "Hartree–Fock": 0.554, "MP2": 0.168, "CCSD(T)": 0.253, "ZBL": 0.558, "Kr–C": 0.207, "Molière": 0.203}, {"distance_Å": 3.0, "r²SCAN": -0.045, "LDA": -0.201, "PBE0": 0.008, "ωB97M-V": 0.098, "Hartree–Fock": 0.373, "MP2": 0.049, "CCSD(T)": 0.122, "ZBL": 0.356, "Kr–C": 0.11, "Molière": 0.103}], "closest_approach": {"about": "The turning point of a head-on collision with that energy in the centre-of-mass frame, by interpolating each method's energies.", "values": [{"energy_eV": 1, "distance_Å": {"r²SCAN": 2.316, "LDA": 2.234, "PBE0": 2.351, "ωB97M-V": 2.391, "Hartree–Fock": 2.537, "MP2": 2.34, "CCSD(T)": 2.379, "ZBL": 2.548, "Kr–C": 2.311, "Molière": 2.336}, "formulas'_errors_in_%_of_r²SCAN's_distance": {"ZBL": 10.0, "Kr–C": -0.2, "Molière": 0.9}, "of_the_methods_but_Hartree–Fock": {"spread_in_%_of_r²SCAN's_distance": 6.8, "against_ZBL": "all stop the atoms closer together"}}, {"energy_eV": 3, "distance_Å": {"r²SCAN": 1.993, "LDA": 1.948, "PBE0": 2.012, "ωB97M-V": 2.027, "Hartree–Fock": 2.101, "MP2": 1.999, "CCSD(T)": 2.018, "ZBL": 2.105, "Kr–C": 1.978, "Molière": 2.023}, "formulas'_errors_in_%_of_r²SCAN's_distance": {"ZBL": 5.6, "Kr–C": -0.8, "Molière": 1.5}, "of_the_methods_but_Hartree–Fock": {"spread_in_%_of_r²SCAN's_distance": 4.0, "against_ZBL": "all stop the atoms closer together"}}, {"energy_eV": 10, "distance_Å": {"r²SCAN": 1.607, "LDA": 1.593, "PBE0": 1.619, "ωB97M-V": 1.624, "Hartree–Fock": 1.633, "MP2": 1.613, "CCSD(T)": 1.619, "ZBL": 1.674, "Kr–C": 1.623, "Molière": 1.688}, "formulas'_errors_in_%_of_r²SCAN's_distance": {"ZBL": 4.2, "Kr–C": 1.0, "Molière": 5.1}, "of_the_methods_but_Hartree–Fock": {"spread_in_%_of_r²SCAN's_distance": 1.9, "against_ZBL": "all stop the atoms closer together"}}, {"energy_eV": 30, "distance_Å": {"r²SCAN": 1.292, "LDA": 1.286, "PBE0": 1.295, "ωB97M-V": 1.299, "Hartree–Fock": 1.301, "MP2": 1.295, "CCSD(T)": 1.297, "ZBL": 1.331, "Kr–C": 1.314, "Molière": 1.391}, "formulas'_errors_in_%_of_r²SCAN's_distance": {"ZBL": 3.0, "Kr–C": 1.7, "Molière": 7.7}, "of_the_methods_but_Hartree–Fock": {"spread_in_%_of_r²SCAN's_distance": 1.0, "against_ZBL": "all stop the atoms closer together"}}, {"energy_eV": 100, "distance_Å": {"r²SCAN": 1.006, "LDA": 1.002, "PBE0": 1.007, "ωB97M-V": 1.008, "Hartree–Fock": 1.01, "MP2": 1.008, "CCSD(T)": 1.008, "ZBL": 1.004, "Kr–C": 1.0, "Molière": 1.08}, "formulas'_errors_in_%_of_r²SCAN's_distance": {"ZBL": -0.3, "Kr–C": -0.6, "Molière": 7.3}, "of_the_methods_but_Hartree–Fock": {"spread_in_%_of_r²SCAN's_distance": 0.6, "against_ZBL": "they disagree on the sign"}}, {"energy_eV": 300, "distance_Å": {"r²SCAN": 0.757, "LDA": 0.754, "PBE0": 0.756, "ωB97M-V": 0.757, "Hartree–Fock": 0.759, "MP2": 0.757, "CCSD(T)": 0.757, "ZBL": 0.747, "Kr–C": 0.746, "Molière": 0.813}, "formulas'_errors_in_%_of_r²SCAN's_distance": {"ZBL": -1.3, "Kr–C": -1.4, "Molière": 7.4}, "of_the_methods_but_Hartree–Fock": {"spread_in_%_of_r²SCAN's_distance": 0.4, "against_ZBL": "all stop the atoms farther apart"}}, {"energy_eV": 1000, "distance_Å": {"r²SCAN": 0.517, "LDA": 0.516, "PBE0": 0.517, "ωB97M-V": 0.517, "Hartree–Fock": 0.518, "MP2": 0.518, "CCSD(T)": 0.518, "ZBL": 0.512, "Kr–C": 0.513, "Molière": 0.549}, "formulas'_errors_in_%_of_r²SCAN's_distance": {"ZBL": -1.0, "Kr–C": -0.8, "Molière": 6.2}, "of_the_methods_but_Hartree–Fock": {"spread_in_%_of_r²SCAN's_distance": 0.2, "against_ZBL": "all stop the atoms farther apart"}}, {"energy_eV": 3000, "distance_Å": {"r²SCAN": 0.3469, "LDA": 0.3464, "PBE0": 0.3469, "ωB97M-V": 0.347, "Hartree–Fock": 0.3473, "MP2": 0.3471, "CCSD(T)": 0.3471, "ZBL": 0.3431, "Kr–C": 0.3433, "Molière": 0.3518}, "formulas'_errors_in_%_of_r²SCAN's_distance": {"ZBL": -1.1, "Kr–C": -1.1, "Molière": 1.4}, "of_the_methods_but_Hartree–Fock": {"spread_in_%_of_r²SCAN's_distance": 0.2, "against_ZBL": "all stop the atoms farther apart"}}]}, "momentum_transfer_cross_section": {"about": "The classical scattering integral of 1 − cos θ over the impact area, at that energy in the centre-of-mass frame, by our own quadrature. A calculated curve counts only where it's positive, so the pair's attraction is left out. The nuclear stopping is the energy that the moving atom loses to one at rest, integrated over the impact area, and so is that area times half its loss in a head-on collision. It's for the elements' mean masses, and leaves out electronic stopping.", "values": [{"energy_eV": 100, "area_Å²": {"r²SCAN": 3.69, "LDA": 3.67, "PBE0": 3.7, "ωB97M-V": 3.71, "Hartree–Fock": 3.71, "MP2": 3.7, "CCSD(T)": 3.71, "ZBL": 3.77, "Kr–C": 3.74, "Molière": 4.3}, "formulas'_errors_in_%_of_r²SCAN's_area": {"ZBL": 2.1, "Kr–C": 1.2, "Molière": 16.4}, "nuclear_stopping": {"Mg on Cd": {"energy_in_the_laboratory_eV": 122, "eV_Å²": {"r²SCAN": 131.0, "ZBL": 134.0}}, "Cd on Mg": {"energy_in_the_laboratory_eV": 563, "eV_Å²": {"r²SCAN": 607.0, "ZBL": 620.0}}}}, {"energy_eV": 300, "area_Å²": {"r²SCAN": 2.22, "LDA": 2.2, "PBE0": 2.22, "ωB97M-V": 2.22, "Hartree–Fock": 2.23, "MP2": 2.22, "CCSD(T)": 2.22, "ZBL": 2.16, "Kr–C": 2.15, "Molière": 2.55}, "formulas'_errors_in_%_of_r²SCAN's_area": {"ZBL": -2.7, "Kr–C": -2.9, "Molière": 14.9}, "nuclear_stopping": {"Mg on Cd": {"energy_in_the_laboratory_eV": 365, "eV_Å²": {"r²SCAN": 236.0, "ZBL": 230.0}}, "Cd on Mg": {"energy_in_the_laboratory_eV": 1688, "eV_Å²": {"r²SCAN": 1090.0, "ZBL": 1060.0}}}}, {"energy_eV": 1000, "area_Å²": {"r²SCAN": 1.09, "LDA": 1.08, "PBE0": 1.08, "ωB97M-V": 1.09, "Hartree–Fock": 1.09, "MP2": 1.09, "CCSD(T)": 1.09, "ZBL": 1.06, "Kr–C": 1.07, "Molière": 1.25}, "formulas'_errors_in_%_of_r²SCAN's_area": {"ZBL": -2.1, "Kr–C": -1.8, "Molière": 15.2}, "nuclear_stopping": {"Mg on Cd": {"energy_in_the_laboratory_eV": 1216, "eV_Å²": {"r²SCAN": 386.0, "ZBL": 378.0}}, "Cd on Mg": {"energy_in_the_laboratory_eV": 5625, "eV_Å²": {"r²SCAN": 1780.0, "ZBL": 1750.0}}}}, {"energy_eV": 3000, "area_Å²": {"r²SCAN": 0.517, "LDA": 0.516, "PBE0": 0.517, "ωB97M-V": 0.517, "Hartree–Fock": 0.518, "MP2": 0.518, "CCSD(T)": 0.518, "ZBL": 0.503, "Kr–C": 0.505, "Molière": 0.556}, "formulas'_errors_in_%_of_r²SCAN's_area": {"ZBL": -2.8, "Kr–C": -2.4, "Molière": 7.5}, "nuclear_stopping": {"Mg on Cd": {"energy_in_the_laboratory_eV": 3649, "eV_Å²": {"r²SCAN": 552.0, "ZBL": 536.0}}, "Cd on Mg": {"energy_in_the_laboratory_eV": 16875, "eV_Å²": {"r²SCAN": 2550.0, "ZBL": 2480.0}}}}]}, "electronic_states": {"about": "In r²SCAN. The screening is the energy as a share of the bare nuclei's repulsion. The spin is the excess of electrons with one spin over those with the other, or 2S. Where S² is well over S(S + 1), the determinant mixes several spin states, and its spin needn't be the true ground state's. Other methods' spins are given where their lowest configuration's differs. A dipole is positive if the second atom's end is. The next configuration's energy is over the lowest's, and is given only where one that was run lies within 1 eV. It has to differ in its numbers of σ, π, δ or φ electrons, or of doubly filled orbitals.", "values": [{"distance_Å": 0.2, "screening": 0.251, "electrons": "24 σ, 28 π, 8 δ", "spin": 0, "S²": 0.0, "highest_filled_level_eV": -7.44, "dipole_D": -0.68, "starts_tried": 4}, {"distance_Å": 0.25, "screening": 0.192, "electrons": "24 σ, 28 π, 8 δ", "spin": 0, "S²": 0.0, "highest_filled_level_eV": -7.47, "dipole_D": -1.56, "starts_tried": 5}, {"distance_Å": 0.3, "screening": 0.152, "electrons": "24 σ, 28 π, 8 δ", "spin": 0, "S²": 0.0, "highest_filled_level_eV": -7.38, "dipole_D": -2.36, "starts_tried": 6}, {"distance_Å": 0.35, "screening": 0.124, "electrons": "24 σ, 28 π, 8 δ", "spin": 0, "S²": 0.0, "highest_filled_level_eV": -6.74, "dipole_D": -2.32, "next_configuration_eV": 0.48, "starts_tried": 10}, {"distance_Å": 0.4, "screening": 0.101, "electrons": "25 σ, 27 π, 8 δ", "spin": 2, "S²": 2.01, "highest_filled_level_eV": -5.63, "dipole_D": -0.09, "next_configuration_eV": 0.66, "starts_tried": 11}, {"distance_Å": 0.45, "screening": 0.0821, "electrons": "25 σ, 27 π, 8 δ", "spin": 2, "S²": 2.01, "highest_filled_level_eV": -5.91, "dipole_D": 0.27, "spin_in_other_methods": {"LDA": 0, "ωB97M-V": 0, "CCSD(T)": 0}, "next_configuration_eV": 0.3, "starts_tried": 11}, {"distance_Å": 0.5, "screening": 0.0668, "electrons": "24 σ, 28 π, 8 δ", "spin": 0, "S²": 0.0, "highest_filled_level_eV": -6.44, "dipole_D": 0.67, "starts_tried": 8}, {"distance_Å": 0.6, "screening": 0.0457, "electrons": "24 σ, 28 π, 8 δ", "spin": 0, "S²": 0.0, "highest_filled_level_eV": -6.53, "dipole_D": 1.39, "starts_tried": 7}, {"distance_Å": 0.7, "screening": 0.0326, "electrons": "24 σ, 28 π, 8 δ", "spin": 0, "S²": 0.0, "highest_filled_level_eV": -5.58, "dipole_D": 1.39, "next_configuration_eV": 0.47, "starts_tried": 7}, {"distance_Å": 0.8, "screening": 0.024, "electrons": "25 σ, 27 π, 8 δ", "spin": 2, "S²": 2.01, "highest_filled_level_eV": -4.95, "dipole_D": 1.39, "spin_in_other_methods": {"ωB97M-V": 0}, "next_configuration_eV": 0.41, "starts_tried": 16}, {"distance_Å": 0.9, "screening": 0.0174, "electrons": "26 σ, 26 π, 8 δ", "spin": 4, "S²": 6.0, "highest_filled_level_eV": -5.3, "dipole_D": 0.29, "starts_tried": 17}, {"distance_Å": 1.0, "screening": 0.0124, "electrons": "26 σ, 26 π, 8 δ", "spin": 2, "S²": 2.31, "highest_filled_level_eV": -4.82, "dipole_D": -0.52, "spin_in_other_methods": {"Hartree–Fock": 4}, "next_configuration_eV": 0.56, "starts_tried": 16}, {"distance_Å": 1.1, "screening": 0.00878, "electrons": "26 σ, 26 π, 8 δ", "spin": 2, "S²": 2.05, "highest_filled_level_eV": -4.34, "dipole_D": -1.07, "next_configuration_eV": 0.05, "starts_tried": 13}, {"distance_Å": 1.2, "screening": 0.00627, "electrons": "27 σ, 25 π, 8 δ", "spin": 2, "S²": 2.01, "highest_filled_level_eV": -4.23, "dipole_D": -0.47, "next_configuration_eV": 0.26, "starts_tried": 13}, {"distance_Å": 1.3, "screening": 0.00456, "electrons": "27 σ, 25 π, 8 δ", "spin": 2, "S²": 2.01, "highest_filled_level_eV": -4.03, "dipole_D": -0.45, "next_configuration_eV": 0.49, "starts_tried": 13}, {"distance_Å": 1.4, "screening": 0.00339, "electrons": "27 σ, 25 π, 8 δ", "spin": 2, "S²": 2.01, "highest_filled_level_eV": -3.89, "dipole_D": -0.45, "next_configuration_eV": 0.48, "starts_tried": 13}, {"distance_Å": 1.5, "screening": 0.00256, "electrons": "27 σ, 25 π, 8 δ", "spin": 2, "S²": 2.01, "highest_filled_level_eV": -3.76, "dipole_D": -0.47, "spin_in_other_methods": {"LDA": 0, "ωB97M-V": 0, "CCSD(T)": 0}, "next_configuration_eV": 0.34, "starts_tried": 12}, {"distance_Å": 1.6, "screening": 0.00197, "electrons": "27 σ, 25 π, 8 δ", "spin": 2, "S²": 2.01, "highest_filled_level_eV": -3.66, "dipole_D": -0.49, "spin_in_other_methods": {"LDA": 0, "ωB97M-V": 0, "MP2": 0, "CCSD(T)": 0}, "next_configuration_eV": 0.2, "starts_tried": 12}, {"distance_Å": 1.8, "screening": 0.0012, "electrons": "28 σ, 24 π, 8 δ", "spin": 0, "S²": 0.0, "highest_filled_level_eV": -3.81, "dipole_D": 0.29, "spin_in_other_methods": {"Hartree–Fock": 2}, "next_configuration_eV": 0.07, "starts_tried": 11}, {"distance_Å": 2.0, "screening": 0.000708, "electrons": "28 σ, 24 π, 8 δ", "spin": 0, "S²": 0.0, "highest_filled_level_eV": -3.87, "dipole_D": 0.24, "spin_in_other_methods": {"Hartree–Fock": 2}, "next_configuration_eV": 0.34, "starts_tried": 11}, {"distance_Å": 2.2, "screening": 0.000402, "electrons": "28 σ, 24 π, 8 δ", "spin": 0, "S²": 0.0, "highest_filled_level_eV": -3.94, "dipole_D": 0.17, "next_configuration_eV": 0.62, "starts_tried": 8}, {"distance_Å": 2.4, "screening": 0.000209, "electrons": "28 σ, 24 π, 8 δ", "spin": 0, "S²": 0.0, "highest_filled_level_eV": -4.03, "dipole_D": 0.09, "next_configuration_eV": 0.89, "starts_tried": 8}, {"distance_Å": 2.6, "screening": 9.14e-05, "electrons": "28 σ, 24 π, 8 δ", "spin": 0, "S²": 0.0, "highest_filled_level_eV": -4.13, "dipole_D": 0.02, "starts_tried": 8}, {"distance_Å": 2.8, "screening": 2.19e-05, "electrons": "28 σ, 24 π, 8 δ", "spin": 0, "S²": 0.0, "highest_filled_level_eV": -4.24, "dipole_D": -0.05, "starts_tried": 8}, {"distance_Å": 3.0, "screening": -1.61e-05, "electrons": "28 σ, 24 π, 8 δ", "spin": 0, "S²": 0.0, "highest_filled_level_eV": -4.34, "dipole_D": -0.1, "starts_tried": 8}]}, "convergence_with_the_basis": [{"distance_Å": 0.35, "r²SCAN_eV": {"double_zeta": 2969.6, "triple_zeta": 2937.1, "quadruple_zeta": 2933.3}, "triple_over_quadruple_in_%": 0.1}, {"distance_Å": 0.8, "r²SCAN_eV": {"double_zeta": 251.0, "triple_zeta": 248.3, "quadruple_zeta": 247.9}, "triple_over_quadruple_in_%": 0.2}, {"distance_Å": 1.3, "r²SCAN_eV": {"double_zeta": 29.39, "triple_zeta": 29.1, "quadruple_zeta": 29.06}, "triple_over_quadruple_in_%": 0.1}, {"distance_Å": 2.0, "r²SCAN_eV": {"double_zeta": 2.98, "triple_zeta": 2.936, "quadruple_zeta": 2.933}, "triple_over_quadruple_in_%": 0.1}], "against_VASP": {"about": "How close VASP's PAW files can come. These are other runs than those above: r²SCAN without spin and with Fermi smearing of 0.3 eV, for the pair and its atoms, so that both codes treat spin and occupations alike. The values are free energies. VASP had its PBE-made files, a cubic box of 11 Å and the stated cutoff. Its error is against PySCF with all electrons, and includes those of its frozen cores, its overlapping spheres, its cutoff and its box, and that of PySCF's basis. The box's reached 3.5% in tests with Cs, at 3 eV. VASP's error is given as a percentage only where the all-electron repulsion is over 3 eV. A null is a run that didn't converge or finish, as VASP's may not where its spheres overlap far.", "values": [{"distance_Å": 0.8, "all_electrons_eV": 248.2, "VASP_eV": {"Mg and Cd at 400 eV": 74.74, "Mg_pv and Cd at 500 eV": 247.7, "Mg_sv_GW and Cd_sv_GW at 900 eV": 289.7}, "error_in_%": {"Mg and Cd at 400 eV": -69.9, "Mg_pv and Cd at 500 eV": -0.2, "Mg_sv_GW and Cd_sv_GW at 900 eV": 16.7}}, {"distance_Å": 0.9, "all_electrons_eV": 161.7, "VASP_eV": {"Mg and Cd at 400 eV": 53.32, "Mg_pv and Cd at 500 eV": 156.9, "Mg_sv_GW and Cd_sv_GW at 900 eV": 172.5}, "error_in_%": {"Mg and Cd at 400 eV": -67.0, "Mg_pv and Cd at 500 eV": -3.0, "Mg_sv_GW and Cd_sv_GW at 900 eV": 6.7}}, {"distance_Å": 1.0, "all_electrons_eV": 102.9, "VASP_eV": {"Mg and Cd at 400 eV": 39.81, "Mg_pv and Cd at 500 eV": 99.72, "Mg_sv_GW and Cd_sv_GW at 900 eV": 106.2}, "error_in_%": {"Mg and Cd at 400 eV": -61.3, "Mg_pv and Cd at 500 eV": -3.1, "Mg_sv_GW and Cd_sv_GW at 900 eV": 3.2}}, {"distance_Å": 1.1, "all_electrons_eV": 65.94, "VASP_eV": {"Mg and Cd at 400 eV": 31.22, "Mg_pv and Cd at 500 eV": 64.13, "Mg_sv_GW and Cd_sv_GW at 900 eV": 67.51}, "error_in_%": {"Mg and Cd at 400 eV": -52.6, "Mg_pv and Cd at 500 eV": -2.7, "Mg_sv_GW and Cd_sv_GW at 900 eV": 2.4}}, {"distance_Å": 1.2, "all_electrons_eV": 43.12, "VASP_eV": {"Mg and Cd at 400 eV": 25.3, "Mg_pv and Cd at 500 eV": 42.27, "Mg_sv_GW and Cd_sv_GW at 900 eV": 44.0}, "error_in_%": {"Mg and Cd at 400 eV": -41.3, "Mg_pv and Cd at 500 eV": -2.0, "Mg_sv_GW and Cd_sv_GW at 900 eV": 2.0}}, {"distance_Å": 1.3, "all_electrons_eV": 28.91, "VASP_eV": {"Mg and Cd at 400 eV": 20.53, "Mg_pv and Cd at 500 eV": 28.74, "Mg_sv_GW and Cd_sv_GW at 900 eV": 29.36}, "error_in_%": {"Mg and Cd at 400 eV": -29.0, "Mg_pv and Cd at 500 eV": -0.6, "Mg_sv_GW and Cd_sv_GW at 900 eV": 1.6}}, {"distance_Å": 1.4, "all_electrons_eV": 19.86, "VASP_eV": {"Mg and Cd at 400 eV": 16.3, "Mg_pv and Cd at 500 eV": 20.07, "Mg_sv_GW and Cd_sv_GW at 900 eV": 20.09}, "error_in_%": {"Mg and Cd at 400 eV": -17.9, "Mg_pv and Cd at 500 eV": 1.1, "Mg_sv_GW and Cd_sv_GW at 900 eV": 1.2}}, {"distance_Å": 1.5, "all_electrons_eV": 13.94, "VASP_eV": {"Mg and Cd at 400 eV": 12.6, "Mg_pv and Cd at 500 eV": 14.27, "Mg_sv_GW and Cd_sv_GW at 900 eV": 14.07}, "error_in_%": {"Mg and Cd at 400 eV": -9.6, "Mg_pv and Cd at 500 eV": 2.4, "Mg_sv_GW and Cd_sv_GW at 900 eV": 0.9}}, {"distance_Å": 1.6, "all_electrons_eV": 9.944, "VASP_eV": {"Mg and Cd at 400 eV": 9.508, "Mg_pv and Cd at 500 eV": 10.23, "Mg_sv_GW and Cd_sv_GW at 900 eV": 10.01}, "error_in_%": {"Mg and Cd at 400 eV": -4.4, "Mg_pv and Cd at 500 eV": 2.9, "Mg_sv_GW and Cd_sv_GW at 900 eV": 0.7}}, {"distance_Å": 1.8, "all_electrons_eV": 5.2, "VASP_eV": {"Mg and Cd at 400 eV": 5.194, "Mg_pv and Cd at 500 eV": 5.334, "Mg_sv_GW and Cd_sv_GW at 900 eV": 5.224}, "error_in_%": {"Mg and Cd at 400 eV": -0.1, "Mg_pv and Cd at 500 eV": 2.6, "Mg_sv_GW and Cd_sv_GW at 900 eV": 0.5}}, {"distance_Å": 2.0, "all_electrons_eV": 2.727, "VASP_eV": {"Mg and Cd at 400 eV": 2.746, "Mg_pv and Cd at 500 eV": 2.787, "Mg_sv_GW and Cd_sv_GW at 900 eV": 2.74}}]}, "run_times": ["a free atom's levels in PySCF, in r²SCAN and then Hartree–Fock, to choose its frozen core, 2 runs (1 atoms): 2 to 3 s each on 16 vCPUs (AMD EPYC).", "all-electron runs of a free atom in PySCF: a search of its configurations in r²SCAN, and then LDA, PBE0, ωB97M-V, Hartree–Fock, MP2 and CCSD(T), 2 runs (1 atoms): 10 to 22 s each on 16 vCPUs (AMD EPYC).", "all-electron runs of the pair at each distance in PySCF: a search of its configurations in r²SCAN, and then LDA, PBE0, ωB97M-V, Hartree–Fock, MP2 and CCSD(T) (2 atoms): 1,727 s on 32 vCPUs (Intel Xeon).", "a search of the pair's configurations, in all-electron Hartree–Fock in PySCF (2 atoms): 601 s on 16 vCPUs (AMD EPYC).", "all-electron r²SCAN single points without spin in PySCF, of the pair and its atoms (2 atoms): 71 s on 16 vCPUs (Intel Xeon)."]}